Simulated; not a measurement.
{"formula": "Cu2Fe3PdO8", "space_group": "R-3m", "property": "relaxed structure and formation energy", "method": {"name": "r²SCAN+U (U = 2.5 eV on Fe)", "program": "dft", "known_error": "On oxides and halides with a U in our tests, it missed measured formation enthalpies by 0.03 eV per atom and volumes by 1% on average. Its competing phases and elements may have used any of our builds. Put on one zero, their energies agreed within 0.13 meV per atom in nine of ten, but about one magnetic run in fifty ended in another state."}, "notes": ["A learned potential took the relaxation's first steps, and DFT finished it. No distortion of lower symmetry was looked for, except any that an order of spins or orbitals brings, so the crystal may be unstable against one.", "The hull is built from a list of measured and predicted phases of these elements, in the same method. Most of those were relaxed by a learned potential and then loosely by DFT, which in a few left the potential's cell as it was.", "The energies of the metals with a U, and of O₂, F₂ and Cl₂, each have a shift that is fitted to measured formation enthalpies.", "The states at the Fermi level are averaged over about 0.1 eV.", "A label such as O1 counts that element's sites, in the structure's order.", "The formation energy is relative to fcc Cu, Fe's fitted energy, fcc Pd (ferromagnetic in r²SCAN, unlike the real metal; the moments lower that metal by about 10 meV per Pd atom) and O₂'s fitted energy.", "Our list of phases has no other structure of this formula, so none was compared.", "r²SCAN binds monovalent Cu in oxides too weakly against divalent Cu and the metal, by about 0.1 eV for each Cu atom in our test against measurement. So it makes Cu₂O unstable against CuO and Cu, though the real one is stable.", "r²SCAN+U can choose the wrong magnetic order, or give one to a crystal that really has none."], "caution": "Some of these results are doubtful; see the notes after them.", "structure": {"cell": {"a": 5.968, "c": 14.724}, "sites": [["Cu", "6c", 0, 0, 0.3716], ["Fe", "9d", 0.5, 0, 0.5], ["Pd", "3a", 0, 0, 0], ["O", "6c", 0, 0, 0.2366], ["O", "18h", 0.1543, 0.8457, 0.0865]], "relaxed_in": "r²SCAN+U (U = 2.5 eV on Fe)", "before_relaxation": {"source": "a calculated one, made by putting other elements into a structure from the Materials Project or the Crystallography Open Database and relaxing it with the learned potential PET-OMat", "space_group": "R-3m", "cell": {"a": 6.039, "c": 14.749}, "sites": [["Cu", "6c", 0, 0, 0.3731], ["Fe", "9d", 0.5, 0, 0.5], ["Pd", "3a", 0, 0, 0], ["O", "6c", 0, 0, 0.2373], ["O", "18h", 0.1538, 0.8462, 0.0867]]}}, "values": {"formation_energy_eV_per_atom": -1.174, "energy_above_hull_meV_per_atom": 94, "band_gap_eV": 0.0, "states_at_fermi_level_per_eV_per_atom": 0.54, "unenhanced_sommerfeld_coefficient_mJ_per_K2_per_mol_of_atoms": 1.27, "density_g_per_cm3": 5.8, "volume_Å3_per_atom": 10.82, "magnetic_order": "antiferromagnetic", "kind_of_order_is_decided_in_this_method": false, "net_moment_μB_per_formula_unit": 0.0, "dimensions_of_bonding": 3, "is_polar": false, "nearest_neighbours_Å": {"Cu–O": 1.98, "Fe–O": 2.01, "Pd–O": 2.04}, "neighbours": {"Cu": "4 O (3 at 1.98 and 1 at 1.99 Å) [CuO₄ tetrahedron]", "Fe": "6 O (2 at 2.01 and 4 at 2.04 Å) [FeO₆ octahedron, angles 85 to 95°]", "Pd": "6 O at 2.04 Å [PdO₆ octahedron, angles 85 to 95°]", "O1": "1 Cu at 1.99 Å and 3 Fe at 2.01 Å", "O2": "1 Cu at 1.98 Å, 2 Fe at 2.04 Å and 1 Pd at 2.04 Å"}, "shortest_distances_of_other_pairs_Å": {"Fe–Fe": 2.98, "Fe–Pd": 3.0, "Cu–Fe": 3.47, "Cu–Pd": 3.49, "Cu–Cu": 3.63}, "lowest_mixture_of_other_formulas": [{"formula": "Fe2O3", "space_group": "R-3c", "share_of_atoms": 0.536, "formation_energy_eV_per_atom": -1.703, "structure_is_from": "the Materials Project"}, {"formula": "CuO", "space_group": "C2/c", "share_of_atoms": 0.214, "formation_energy_eV_per_atom": -0.845, "structure_is_from": "the Materials Project"}, {"formula": "CuPd3O6", "space_group": "Cmmm", "share_of_atoms": 0.179, "formation_energy_eV_per_atom": -0.662, "structure_is_from": "OQMD"}, {"formula": "CuPdO2", "space_group": "Pmna", "share_of_atoms": 0.071, "formation_energy_eV_per_atom": -0.785, "structure_is_from": "the Materials Project"}], "energy_above_that_mixture_meV_per_atom": 94}, "notes_on_the_results": {"notes": ["Through its 4 O, Cu shares corners with 9 Fe and 3 Pd. Through its 6 O, Fe shares edges with 4 Fe and 2 Pd, and corners with 6 Cu. Through its 6 O, Pd shares edges with 6 Fe, and corners with 6 Cu.", "The magnetic order is undecided, since the lowest states are too close to rank with confidence.", "In its magnetic order, a distortion strains the crystal by up to 2.3% and shifts atoms by up to 0.05 Å, which is averaged out in the structure that is given. Before that averaging, 1/3 of Fe has 6 O (2 at 1.99 and 4 at 2.05 Å) and 2/3 has 6 O (2 at 2.02, 2 at 2.03 and 2 at 2.04 Å).", "Occupations of the d shells' natural orbitals, out of 1 for each spin, with U = 2.5 eV on Fe: Fe, majority 1.00 × 3, 0.99, 0.98 and minority 0.29, 0.26, 0.10, 0.09, 0.07.", "The electrons with a U may settle in several states, and this is the lowest that a search found in this cell.", "The crystal comes out as a metal with its U, which suits insulators: a U favours moments, and an order of charges or orbitals that would open a gap can be missed."]}, "run_times": {"relaxation_and_ground_state": ["r²SCAN+U single point, 23 runs: from 7 s to 49 s (both of those: 14 atoms, 4×4×4 k-mesh, spin-polarised) on 4 vCPUs, summing to 9.3 min.", "r²SCAN+U single point, 11 runs (spin-polarised): from 9 s (28 atoms, 108 k-points, light settings) to 96 s (28 atoms, 392 k-points) on 16 vCPUs, summing to 7.6 min.", "r²SCAN+U search for the lowest filling of the orbitals, 5 runs (spin-polarised, light settings): from 13 s to 3.7 min (both of those: 14 atoms, 16 k-points) on 4 vCPUs, summing to 8.8 min.", "r²SCAN+U relaxation, 3 runs (14 atoms, spin-polarised): from 72 s (320 k-points, 6 steps) to 9.2 min (320 k-points, 17 steps) on 4 vCPUs (Intel Xeon), summing to 15 min.", "r²SCAN+U relaxation, 5 runs (spin-polarised): from 22 s (14 atoms, 320 k-points, 5 steps) to 92 s (14 atoms, 294 k-points, 5 steps) on 16 vCPUs, summing to 5.3 min.", "r²SCAN+U single point, 2 runs (spin-polarised, light settings): 33 s (28 atoms, 108 k-points) and 2.3 min (14 atoms, 6×6×6 k-mesh) on 16 vCPUs.", "r²SCAN+U single point with band energies (28 atoms, 392 k-points, bands at 232 k-points, spin-polarised): 7.9 min on 16 vCPUs (AMD EPYC).", "Together these used 8.5 vCPU-hours."]}}